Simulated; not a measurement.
{"formula": "YAs3O9", "space_group": "Cc", "property": "refractive index and optical absorption", "method": {"name": "r²SCAN by independent particles, moved to HSE06's gap, without excitons, local fields, phonons or spin–orbit coupling", "program": "dft", "known_error": "In our tests on 54 crystals with direct gaps over 1.2 eV, it missed the refractive index measured below the gap by 3% on average, while Abbe numbers were about a quarter too high, and absorption near the edge was often only half the measured."}, "notes": ["The remaining notes are on the crystal's structure and ground state.", "The gap in r²SCAN is typically 20 to 30% too narrow, by our tests."], "values": {"refractive_index_at_long_wavelengths": 1.65, "electronic_permittivity": 2.74, "refractive_index_at_589_nm": 1.67, "refractive_index_at_589_nm_by_polarisation": {"along b": 1.66, "nearly perpendicular to the ab plane": 1.67, "at 3° from a": 1.68}, "birefringence_at_long_wavelengths": 0.019, "birefringence_at_589_nm": 0.02, "abbe_number": 48, "onset_of_direct_absorption_at_1_per_μm_eV": 5.88, "onset_above_band_gap_eV": 0.42, "onset_of_direct_absorption_at_10_per_μm_eV": 6.38, "direct_absorption_at_589_nm_per_μm": 0, "efficiency_of_an_ideal_solar_cell_0.5_μm_thick_by_direct_absorption_percent": 0.0}, "structure": {"cell": {"a": 14.724, "b": 6.96, "c": 10.48, "beta": 128.08}, "sites": [["Y", "4a", 0, 0.2298, 0], ["As", "4a", 0.1464, 0.4187, 0.8317], ["As", "4a", 0.2606, 0.0714, 0.7826], ["As", "4a", 0.3542, 0.3905, 0.6691], ["O", "4a", 0.0558, 0.3177, 0.8525], ["O", "4a", 0.0982, 0.4853, 0.1577], ["O", "4a", 0.1304, 0.0138, 0.6216], ["O", "4a", 0.2212, 0.4001, 0.4761], ["O", "4a", 0.2581, 0.2569, 0.8939], ["O", "4a", 0.3413, 0.1626, 0.7252], ["O", "4a", 0.3435, 0.0946, 0.4151], ["O", "4a", 0.3607, 0.4456, 0.287], ["O", "4a", 0.463, 0.3802, 0.6642]], "relaxed_in": "r²SCAN", "starting_structure": "a guess, made by putting other elements into another crystal's structure, and relaxing or resizing it with learned potentials"}, "ground_state": {"method": "r²SCAN", "program": "dft", "energy_above_hull_meV_per_atom": 46, "magnetic_order": "none"}, "notes_on_the_results": {"notes": ["Every transition is moved up by 1.25 eV, which makes the least direct gap 5.56 eV, as in HSE06. The band gap in HSE06 is 5.46 eV, and without phonons nothing is absorbed between the two.", "The transition across r²SCAN's least direct gap, at Γ, is weak: its Kane energy 2|p|²/m is 0.22 eV, as a mean over polarisations. That is summed over the 2 transitions within about 0.03 eV of the lowest. The first transition at that point whose mean Kane energy is 1 eV or more lies 0.78 eV higher.", "Direct absorption that is under 1 per μm, but can still matter in a thick piece, begins at the least direct gap of 5.56 eV.", "Some polarisation reaches 1 per μm at 5.74 eV, and at 6.03 eV all of them do, a spread of 0.29 eV. The first polarisation lies along b and the last at 17° from c, 90° apart.", "Up to 13 eV, the mean ε₂, smoothed, has peaks of 1.9 at 7.4 eV, 2.0 at 8.2 eV, 2.8 at 9.3 eV and 3.0 at 12.0 eV.", "The onsets share the error of HSE06's gap. In our tests on crystals other than halides to which it gave 4 to 6 eV, HSE06 missed 14 measured band gaps by 0.4 eV on average, nearly always too narrow, and 28 edges of absorption by as much, either way."]}, "run_times": {"this_property": ["HSE06 single point with band energies (26 atoms, 16 k-points, bands at 4 k-points): 69 s on 16 vCPUs (AMD EPYC).", "r²SCAN single point with independent-particle optics (26 atoms, 45 k-points, 97 empty bands): 14 min on 4 vCPUs (AMD EPYC).", "r²SCAN single point with independent-particle optics (26 atoms, 45 k-points, 1 k-point for the optics, 58 empty bands): 25 s on 16 vCPUs (AMD EPYC).", "Together these used 80 vCPU-minutes."]}}